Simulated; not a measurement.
{"formula": "AgAuZn4", "space_group": "C2/m", "property": "relaxed structure and formation energy", "method": {"name": "r²SCAN", "program": "dft", "known_error": "On alloys and other crystals with few anions or none in our tests, it missed measured formation enthalpies by 0.05 eV per atom and volumes by 1.5% on average. Its competing phases and elements may have used any of our builds. Put on one zero, their energies agreed within 0.13 meV per atom in nine of ten, but about one magnetic run in fifty ended in another state."}, "notes": ["DFT took every step of the relaxation. No distortion of lower symmetry was looked for, except any that an order of spins or orbitals brings, so the crystal may be unstable against one.", "The values with spin–orbit coupling rest on a further run, with no atom moved. All the others leave it out.", "The hull is built from a list of measured and predicted phases of these elements, in the same method. Most of those were relaxed by a learned potential and then loosely by DFT, which in a few left the potential's cell as it was.", "In our tests the cohesive energies of 22 transition metals missed by 0.4 eV per atom on average, and a compound carries its elements' errors in proportion.", "The states at the Fermi level are averaged over about 0.1 eV.", "A label such as Zn1 counts that element's sites, in the structure's order.", "The formation energy is relative to fcc Ag, fcc Au and hcp Zn.", "Our list of phases has no other structure of this formula, so none was compared."], "caution": "Some of these results are doubtful; see the notes after them.", "structure": {"cell": {"a": 11.264, "b": 2.888, "c": 5.77, "beta": 104.86}, "sites": [["Ag", "2a", 0, 0, 0], ["Au", "2c", 0, 0, 0.5], ["Zn", "4i", 0.3267, 0, 0.1651], ["Zn", "4i", 0.329, 0, 0.6626]], "relaxed_in": "r²SCAN", "before_relaxation": {"source": "a calculated one from the Alexandria database", "space_group": "C2/m", "cell": {"a": 11.364, "b": 2.957, "c": 5.825, "beta": 104.36}, "sites": [["Ag", "2a", 0, 0, 0], ["Au", "2c", 0, 0, 0.5], ["Zn", "4i", 0.3281, 0, 0.1653], ["Zn", "4i", 0.3292, 0, 0.6638]]}}, "values": {"formation_energy_eV_per_atom": -0.072, "energy_above_hull_meV_per_atom": 64, "cohesive_energy_eV_per_atom": 2.1, "band_gap_eV": 0.0, "states_at_fermi_level_per_eV_per_atom": 0.21, "unenhanced_sommerfeld_coefficient_mJ_per_K2_per_mol_of_atoms": 0.49, "density_g_per_cm3": 10.37, "volume_Å3_per_atom": 15.12, "magnetic_order": "none", "formation_energy_with_spin_orbit_eV_per_atom": -0.076, "band_gap_with_spin_orbit_eV": 0.0, "states_at_fermi_level_with_spin_orbit_per_eV_per_atom": 0.21, "dimensions_of_bonding": 3, "is_polar": false, "nearest_neighbours_Å": {"Zn–Zn": 2.65, "Au–Zn": 2.76, "Ag–Zn": 2.77}, "neighbours": {"Ag": "8 Zn (4 at 2.77 and 4 at 2.78 Å), 2 Au at 2.89 Å and 2 Ag at 2.89 Å [cuboctahedron]", "Au": "8 Zn (4 at 2.76 and 4 at 2.77 Å), 2 Ag at 2.89 Å and 2 Au at 2.89 Å [cuboctahedron]", "Zn1": "8 Zn at 2.65 to 2.91 Å, 2 Au at 2.77 Å and 2 Ag at 2.78 Å [cuboctahedron]", "Zn2": "8 Zn at 2.65 to 2.91 Å, 2 Au at 2.76 Å and 2 Ag at 2.77 Å [cuboctahedron]"}, "lowest_mixture_of_other_formulas": [{"formula": "AuZn3", "space_group": "Pm-3n", "share_of_atoms": 0.667, "formation_energy_eV_per_atom": -0.18, "structure_is_from": "the Materials Project"}, {"formula": "Ag6Zn7", "space_group": "R-3m", "share_of_atoms": 0.271, "formation_energy_eV_per_atom": -0.052, "structure_is_from": "Alexandria"}, {"formula": "Ag2Zn", "space_group": "P-62m", "share_of_atoms": 0.062, "formation_energy_eV_per_atom": -0.038, "structure_is_from": "Alexandria"}], "energy_above_that_mixture_meV_per_atom": 64, "lower_form_from_a_second_start": {"space_group": "C2/m", "cell": {"a": 9.036, "b": 3.571, "c": 5.923, "beta": 109.04}, "sites": [["Ag", "2a", 0, 0, 0], ["Au", "2c", 0, 0, 0.5], ["Zn", "4i", 0.3302, 0, 0.1646], ["Zn", "4i", 0.3291, 0, 0.6651]]}}, "notes_on_the_results": {"notes": ["Started from a learned potential's guess instead, DFT relaxes the crystal into another form, with space group C2/m and 15.06 Å³ per atom, which is 21 meV per atom lower, and which the energy above the hull doesn't count.", "Neighbours in that form: Ag has 10 Zn (4 at 2.73, 4 at 2.74 and 2 at 2.82 Å) and 2 Au at 2.96 Å [cuboctahedron]. Au has 10 Zn (8 at 2.74 and 2 at 2.81 Å) and 2 Ag at 2.96 Å [cuboctahedron]. Zn1 has 7 Zn at 2.69 to 2.97 Å, 3 Ag (2 at 2.73 and 1 at 2.82 Å) and 2 Au at 2.74 Å [cuboctahedron]. Zn2 has 7 Zn at 2.69 to 2.97 Å, 2 Ag at 2.74 Å and 3 Au (2 at 2.74 and 1 at 2.81 Å) [cuboctahedron]. The shortest Ag–Ag distance is 3.57 Å and Au–Au 3.57 Å.", "The other values and the later notes are of the crystal, and not of that form.", "No lower state came from starting with parallel spins."]}, "run_times": {"relaxation_and_ground_state": ["The learned potential PET-MAD, first guess at the structure, which DFT may not use (6 atoms): 13 s on 4 vCPUs (Intel Xeon).", "r²SCAN single point, 10 runs (6 atoms): from 11 s (392 k-points, light settings) to 40 s (972 k-points) on 4 vCPUs (Intel Xeon), summing to 3.4 min.", "r²SCAN relaxation, 4 runs (6 atoms): from 9 s (480 k-points, 9 steps) to 22 s (972 k-points, 5 steps) on 16 vCPUs, summing to 52 s.", "r²SCAN relaxation (6 atoms, 160 k-points, 7 steps): 24 s on 4 vCPUs (Intel Xeon).", "r²SCAN single point with band energies (6 atoms, 525 k-points, bands at 614 k-points): 5 s on 16 vCPUs (AMD EPYC).", "r²SCAN single point with density of states (6 atoms, 225 k-points, 1,800-point k-mesh for the density of states): 15 s on 16 vCPUs (Intel Xeon).", "r²SCAN+SOC single point with density of states (6 atoms, 225 k-points, 1,800-point k-mesh for the density of states): 38 s on 16 vCPUs (Intel Xeon).", "Together these used 45 vCPU-minutes."]}}